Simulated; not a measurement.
{"series": "Single impacts of Ar at 50 eV on Cu(111), along the normal, aimed at point 1 of an evenly scattered sequence", "what_changes": "the surface's ending or coverage, and with it the atoms at the aim", "about": "These values are gathered from the members' own records, and the series may have further members that aren't given here. A pair of members is compared in the methods that have both. The methods disagree on it if two put it in opposite orders, each by more than any stated margin, and it's otherwise too close to tell if one is within that margin. Signs are counted likewise. A percentage is null where the mean size is within the margin. Agreement between methods doesn't show that they're right.", "quantities": [{"quantity": "the share of its energy that the projectile takes away, in %", "methods_and_checks": [{"for": ["bare Cu(111)"], "about": "Each value is from one trajectory of a neutral atom into a slab at rest, by Born–Oppenheimer dynamics in VASP in the functional that is named. In r²SCAN this method passed our check against measured scattering and trapping of noble gases on Pt and W, which doesn't test damage or sputtering. The periodic cells are small, which can change what leaves and the damage. Such cells were tested against much larger ones with Ar, on a learned potential. Where either cell lost an atom off its top, both lost as many in about 70%. The counts of broken bonds differed by 28% of their mean. Bonds are judged by distance."}, {"for": ["bare Cu(111), after adding 9.1 Cl per nm²"], "about": "Each value is from one trajectory of a neutral atom into a slab at rest, by Born–Oppenheimer dynamics in VASP in the functional that is named. It hasn't been checked against measurements. The periodic cells are small, which can change what leaves and the damage. Such cells were tested against much larger ones with Ar, on a learned potential. Where either cell lost an atom off its top, both lost as many in about 70%. The counts of broken bonds differed by 28% of their mean. Bonds are judged by distance."}], "members": [{"member": "bare Cu(111)", "note": "In r²SCAN: The Ar is reflected, and keeps 4.93 eV (9.9% of its energy). Nothing else leaves within 531 fs. Once relaxed, atoms of the slab that have moved by over 1 Å: 3 Cu (the deepest began level with the host's top), of which 2 took a like atom's place. The furthest move is 4.31 Å. Bonds between its remaining atoms that are broken: 18 Cu–Cu. New ones: 13 Cu–Cu (2.32 to 2.60 Å).", "r²SCAN": 9.9, "PBEsol": 8.2, "RPBE": 9.6}, {"member": "bare Cu(111), after adding 9.1 Cl per nm²", "note": "In r²SCAN: The Ar is reflected, and keeps 4.06 eV (8.1% of its energy). Knocked off the top: Cl and Cl. Its own record lists a doubt.", "r²SCAN": 8.1}]}, {"quantity": "the projectile's greatest depth beneath the top layer of Cu atoms, in Å", "methods_and_checks": [{"for": ["bare Cu(111)"], "about": "Each value is from one trajectory of a neutral atom into a slab at rest, by Born–Oppenheimer dynamics in VASP in the functional that is named. In r²SCAN this method passed our check against measured scattering and trapping of noble gases on Pt and W, which doesn't test damage or sputtering. That layer's height is the one above which the slab at rest has about one such atom per 30 Å²."}, {"for": ["bare Cu(111), after adding 9.1 Cl per nm²"], "about": "Each value is from one trajectory of a neutral atom into a slab at rest, by Born–Oppenheimer dynamics in VASP in the functional that is named. It hasn't been checked against measurements. That layer's height is the one above which the slab at rest has about one such atom per 30 Å²."}], "members": [{"member": "bare Cu(111)", "note": "Its highest Cu, which is bonded to 9 Cu, lies 0.0 Å above that layer, and its highest atom of any kind 0.0 Å.", "r²SCAN": -0.52, "PBEsol": -0.49, "RPBE": -0.51}, {"member": "bare Cu(111), after adding 9.1 Cl per nm²", "note": "Its highest Cu, which is bonded to 9 Cu and 3 Cl, lies 0.2 Å above that layer, and its highest atom of any kind 1.8 Å. Its own record lists a doubt.", "r²SCAN": -0.75}]}, {"quantity": "the greatest kinetic energy of any of the slab's atoms, in eV", "methods_and_checks": [{"for": ["bare Cu(111)"], "about": "Each value is from one trajectory of a neutral atom into a slab at rest, by Born–Oppenheimer dynamics in VASP in the functional that is named. In r²SCAN this method passed our check against measured scattering and trapping of noble gases on Pt and W, which doesn't test damage or sputtering."}, {"for": ["bare Cu(111), after adding 9.1 Cl per nm²"], "about": "Each value is from one trajectory of a neutral atom into a slab at rest, by Born–Oppenheimer dynamics in VASP in the functional that is named. It hasn't been checked against measurements."}], "members": [{"member": "bare Cu(111)", "r²SCAN": 24.79, "PBEsol": 24.53, "RPBE": 24.68}, {"member": "bare Cu(111), after adding 9.1 Cl per nm²", "note": "Its own record lists a doubt.", "r²SCAN": 17.72}]}, {"quantity": "the potential energy at the step with the greatest force on the projectile, in eV", "methods_and_checks": ["Single points in VASP on structures from one r²SCAN trajectory for each member, counted from the slab at rest and the projectile far away. All the methods share those structures, and what an impact leaves is partly chance, so their agreement doesn't make a jump between members a trend. No such energy has been checked against a measurement."], "members": [{"member": "bare Cu(111)", "r²SCAN": 23.87, "r²SCAN+rVV10": 23.65, "PBEsol": 23.02, "RPBE": 24.98}, {"member": "bare Cu(111), after adding 9.1 Cl per nm²", "note": "Its own record lists a doubt.", "r²SCAN": 17.23, "r²SCAN+rVV10": 17.04, "PBEsol": 16.34, "RPBE": 17.66}], "agreement": {"margin": 0.2, "all methods": {"on_each_member's_sign": {"agree": 2, "disagree": 0}, "on_each_pair's_order": {"agree": 1, "disagree": 0}}, "r²SCAN+rVV10 against r²SCAN": {"on_each_member's_sign": {"agree": 2, "disagree": 0}, "on_each_pair's_order": {"agree": 1, "disagree": 0}, "mean_difference": -0.205, "mean_absolute_difference_as_percent_of_the_mean_size": 1.0, "mean_absolute_difference_in_changes_between_members_as_percent_of_their_mean_size": 0.5}, "PBEsol against r²SCAN": {"on_each_member's_sign": {"agree": 2, "disagree": 0}, "on_each_pair's_order": {"agree": 1, "disagree": 0}, "mean_difference": -0.87, "mean_absolute_difference_as_percent_of_the_mean_size": 4.2, "mean_absolute_difference_in_changes_between_members_as_percent_of_their_mean_size": 0.6}, "RPBE against r²SCAN": {"on_each_member's_sign": {"agree": 2, "disagree": 0}, "on_each_pair's_order": {"agree": 1, "disagree": 0}, "mean_difference": 0.77, "mean_absolute_difference_as_percent_of_the_mean_size": 3.7, "mean_absolute_difference_in_changes_between_members_as_percent_of_their_mean_size": 10.2}}}]}